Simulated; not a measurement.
{"material": "amorphous SiO₂/largely crystalline HfO₂ with an oxide layer of 75% Lu and 25% V", "family": "dipole layers between amorphous silica and largely crystalline hafnia", "design": {"dopant": "Lu", "codopant": "V", "share": 25}, "added_cations_1e14_per_cm2": {"Lu": 5.44, "V": 1.81}, "method": "Learned potentials made this structure. NEP89 quenched the two films, and PET-MAD relaxed them, and then, with every mass set to 25 u, melted the middle of the stack at 5000 K, held it at 3200 K for 4.5 ps, cooled it to 1400 K in 9 ps and then to 100 K, and relaxed it. r²SCAN in our DFT code at 500 eV (PAW, Γ point, dipole correction) then relaxed it for up to 12 steps, towards 0.12 eV/Å. Atoms tagged 0 stayed where the potentials put them, and those tagged 2 moved as one body. The undoped stacks' and crystalline oxides' values were calculated beforehand in our DFT code, with the same PAW files. A threshold shift is the vacuum step of a blank, which is the same stack with a layer of HfO₂, less this stack's.", "check_against_measurements": {"summary": "This method missed its check against measured shifts twice. At first, against the stack with no layer, only three of La, Al, Y, Mg and Sc had the right sign, where four were asked. The blank was brought in after that, and Ti, Ta, Sr and three lanthanides were tried, the last with Y standing in for them in the melt. Differences between layers were then 0.32 V off (root mean square), where 0.25 was allowed and predicting no change gives 0.44. Against the blank, ten of the 11 shifts were too negative, and two of the three measured as positive weren't reproduced. The most negative shift was about twice the largest reported for it, and for the four new elements with negative measured shifts, differences were no better than predicting none. So the check supports a large change's direction, and not its size. Most measured doses are unknown, and two values are inferred from abstracts. The other elements, and the gap, thickness and energy, are unchecked.", "properties": {"threshold shift": {"bar": "missed, with differences between layers 0.32 V off, where 0.25 was allowed and predicting no change gives 0.44, and two of three measured positive shifts not reproduced", "least_change_taken_as_resolved": "0.75 V"}}}, "limits": "There is no silicon channel, gate metal or fixed charge, and the layer was put at the interface by hand. The potentials have no explicit long-range electrostatics. PET-MAD's energies favour large dipoles more than r²SCAN's do, so it probably exaggerates differences between layers. The slab's free faces can set its gap. The melt's height is fixed by an assumed volume for each oxide, which the added thickness mostly repeats.", "zero_of_the_shifts": "The blank only adds HfO₂ to HfO₂, which should shift nothing, yet its vacuum step lies 0.26 ± 0.05 V from that of the stack with no layer, for an unknown cause. So the zero of these shifts is unsure by about that much, and those from the blank were mostly more negative than the measured ones. This layer's mean shift is negative from the blank and positive from the stack with no layer, so the calculation doesn't show which way it moves a threshold.", "cells": 127, "threshold_shift_V": {"mean": -0.107, "standard_error": 0.081}, "added_thickness_angstrom": {"mean": 2.753, "standard_error": 0.024}, "slab_gap_r2SCAN_plus_HSE06_opening_eV": {"mean": 3.355, "standard_error": 0.051}, "energy_per_cation_from_crystalline_oxide_eV": {"mean": 0.03, "standard_error": 0.032}, "single_cells_shifts_V": [-0.0, -0.92, -0.67, -0.87, 1.11, -0.16, -0.34, -1.63, 0.96, -0.9, -2.63, 0.38, -0.68, 0.63, 0.64, 1.17, -0.73, -0.05, 0.31, 0.75, -0.39, 1.02, -0.03, -2.35, -0.29, 1.5, -1.02, -1.1, 0.06, -0.99, 1.43, -1.64, -1.32, -0.19, 0.19, -0.58, -0.73, 1.03, -1.25, 0.01, 1.08, -0.45, -0.4, 0.31, -0.03, -1.26, 1.1, 0.79, 0.58, 0.13, -0.62, -0.43, 0.71, -0.24, 0.91, 0.18, 2.43, 1.27, 0.82, 0.14, 1.13, 0.99, 0.37, 0.46, -0.52, -1.06, 0.24, -0.84, -1.56, -1.02, -0.83, 0.97, 2.12, -0.04, -0.77, -1.65, -0.6, -0.79, -1.45, 0.15, -0.84, 0.46, -0.82, -0.46, -1.03, -0.66, -0.19, 0.31, -0.26, -0.3, -0.55, -0.09, 1.38, 0.02, 0.67, 0.48, -0.79, 0.03, -1.16, -0.45, -1.26, 0.2, -0.06, 1.68, -0.63, 0.8, -0.23, 0.16, 0.36, 0.74, -0.05, -0.07, 1.17, -0.37, -1.48, -0.22, -1.37, 0.56, 0.7, -0.43, -0.68, 0.09, -1.41, -0.8, -0.4, 1.86, -0.28], "report": "Means over 127 cells, each ± its standard error. Learned potentials melted, quenched and relaxed them, and r²SCAN relaxed their middles further.\nLeft out: 1 because the gap was under 0.2 eV.\nThreshold shift from the blank: −0.11 ± 0.08 V. Single cells scatter by 0.91 V, with quartiles of −0.75, −0.16 and +0.52 V.\nThat is a dipole of −0.04 ± 0.03 D for each added cation, counted positive where the hafnia's side is positive.\nFrom the stack with no layer, the shift would be +0.17 ± 0.08 V. The check against measurements didn't settle which zero is better. The two zeros give opposite signs here.\nFormal ionic charges on the same atoms, with no electronic screening, would give +0.21 ± 0.33 V from the blank.\nIn 4 of the cells, HSE06 at fixed atoms moves the shift by −0.03 ± 0.02 V. That isn't included.\nNo measured shift was compared for Lu.\nNo measured shift was compared for V.\nLu: effective coordination number 5.1, with Lu–O bonds of 2.20 Å. Of its oxygens, 44% also bind Si and 53% Hf. Its depths have a standard deviation of 2.0 Å.\nV: effective coordination number 3.9, with V–O bonds of 1.72 Å. Of its oxygens, 19% also bind Si and 48% Hf. Its depths have a standard deviation of 1.6 Å.\nAgainst the stack with no layer, Si–O–Si bridges change by −2.6 ± 0.2 a cell, and oxygens on just one Si by +5.4 ± 0.4. Against the blank, whose HfO₂ itself opens about two bridges, they change by −0.6 ± 0.2 and +1.3 ± 0.4.\nThickness added to the stack with no layer: +2.75 ± 0.02 Å. The melt was held 2.75 Å taller, by an assumed 37.9 Å³ for each added cation with its oxygen, so this thickness mostly repeats an input.\nGap of the whole slab: 3.35 ± 0.05 eV, against 5.09 in the blank. It is r²SCAN's mean of 2.15 eV, plus the 1.21 eV that HSE06 adds in 4 of the cells.\nIn r²SCAN the highest filled state lies 92% on O, with 26% in the two unmelted outer layers. In r²SCAN the lowest empty state lies 69% on V, 27% on O, with 1% in the two unmelted outer layers. A state's shares are as our DFT code divides it among the atoms, and another division would give other shares.\nEnergy to take in a cation from Lu₂O₃ (space group 206, relaxed in r²SCAN in VASP) and V₂O₅ (space group 59, relaxed in r²SCAN in VASP): +0.03 ± 0.03 eV. It includes what the fast quench leaves in the glass.\nr²SCAN's root mean square force on the melted atoms was 0.20 eV/Å before it relaxed them. The largest force left in a cell has a median of 0.10 eV/Å, and is at most 1.82.", "run_times": ["melt and quench of 2 cells with the learned potential PET-MAD, 64 runs (166 atoms): 2,154 to 5,784 s each on 4 vCPUs (AMD EPYC, Intel Xeon).", "r²SCAN relaxation in our DFT code, 128 runs (166 atoms): 105 to 1,331 s each on 16 vCPUs (AMD EPYC, Intel Xeon).", "HSE06 single point in our DFT code, 4 runs (166 atoms): 448 to 877 s each on 16 vCPUs (AMD EPYC, Intel Xeon)."]}